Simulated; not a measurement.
{"subject": "Diffusion of one O adatom on Co(0001)", "series": ["Adatoms on Co(0001), in which the adatom changes", "O adatoms on metals' close-packed faces, in which the substrate's metal changes"], "substrate": "The cell has Co₆₄ and one adatom, in 10.06 × 10.06 Å at 60°, and is 22.0 Å high. It was cut from the hcp crystal (a = 2.516 Å in RPBE, and r²SCAN+rVV10's c/a of 1.626), with close-packed rows along x, and its lowest 32 atoms are held. In RPBE the slab's moments of over 0.3 μB are all parallel. The clean slab was relaxed in each semilocal method, also from one random shake, which found nothing lower by over 0.02 eV. No other reconstruction was tried, whatever the real face does.", "method": {"RPBE": "Plane-wave PAW in the DFT code, with a cutoff of 510 eV (the middle of a smooth one), 3 × 3 k-points centred on Γ, Gaussian smearing of 0.15 eV extrapolated to zero, and a dipole correction. Spin is collinear, with a free moment. Each site and saddle is converged to 0.03 eV/Å on DFT's own forces, and each saddle's DFT curvature along its path is negative or nearly zero, unless a doubt says otherwise. Forces had an SCF tolerance of 1e-6 eV an atom, which is looser than the default. Each energy had the default, and the program's search for lower electronic states. In a magnetic slab that search keeps the order of the slab's moments.", "r²SCAN+rVV10": "Converged in the same way at its own lattice constant (-2.1%), with a cutoff of 570 eV. Its points began at RPBE's, and it had no search of its own for other sites or paths.", "search": "The learned potential PET-MAD-S v1.6.0, corrected to this case's 14 RPBE points, proposed the structures. From 6 unlike places it found 2 sites and traced 2 paths between sites. Exchange with the surface's atoms isn't covered. Every energy here is DFT's, but which sites a saddle joins, and the stability of each point in other directions, rest on that corrected potential.", "left_out": "The energies have no zero-point or thermal part, and no spin–orbit coupling. The cell is neutral, and the surface has no defects but those named."}, "known_errors": ["Against 87 measured barriers on flat faces, mostly of metals, r²SCAN+rVV10's median error is 26% (0.08 eV), more often too high than too low, which misses our mark of 20%. Between cases that share an adatom or a substrate and differ by over 0.1 eV, it has the right order in 169 of 186 pairs, with a mean error of 47% of the mean difference. The measurements have errors too, and those of different laboratories sometimes differ severalfold. On the 67 that all three have, the median errors are 25% in r²SCAN+rVV10, 26% in PBEsol and 19% in RPBE.", "Against 26 measured adsorption energies of metal atoms, nearly all on metals, r²SCAN+rVV10's median error is 26% (0.53 eV; always guessing the measured median gives 15%), and it binds too strongly in 21. That misses our mark of 10%.", "A harder search from other starts, begun on another potential, was made for 24 random cases of this sort. It changed none of 31 barriers by over 0.03 eV, and 2 more had a value in only one of the searches. Rearranged structures are only met by chance, and it met one over 0.1 eV below the usual search's lowest in 1 of those cases. In one its lowest site was 1.6 eV (20%) higher.", "In 15 random cases on flat metals, two more layers with a finer k-mesh and more vacuum changed barriers by a mean of 0.01 eV (2% of their mean size) and at most 0.03 eV, and adsorption energies by a mean of 0.04 eV (1% or less of their mean size) and at most 0.14 eV. In 1 case the larger cell gave no barrier. In one more the two cells' lowest sites were unlike structures, 2.8 eV apart.", "In 11 random cases on flat metals, a wider cell changed barriers by a mean of 0.01 eV (3% of their mean size) and at most 0.07 eV, and adsorption energies by a mean of 0.04 eV (1% of their mean size) and at most 0.11 eV. In one more the two cells' lowest sites were unlike structures, 1.1 eV apart."], "meanings": "An adsorption energy is from the clean slab and the free atom, and is negative where the atom binds. A barrier for hopping is the highest saddle on the lowest route that was found from the adatom's lowest site to a copy of it, less that site's energy. A structure counts as rearranged, and not as a site, if an atom of the slab has left its place, or if the adatom lies over 2 Å below where it would touch the slab from above (by covalent radii).", "energies_eV": {"barrier for hopping, in the easiest direction": {"RPBE": 0.359, "r²SCAN+rVV10": 0.306}, "adsorption energy": {"RPBE": -5.258, "r²SCAN+rVV10": -5.671}}, "rates_per_second": {"about": "At 25, 100, 250 and 400 °C, for crossing one copy of that saddle from the site that its barrier counts from, by transition-state theory with no tunnelling or recrossing. Every method takes RPBE's prefactors, which treat the adatom alone, on a held slab, as a quantum harmonic oscillator. The prefactors haven't been checked against measurements, and an error of 0.1 eV in a barrier changes a rate 49-fold at 25 °C and 5.6-fold at 400 °C.", "hopping, in the easiest direction": {"prefactor": "8.1e12, 8.0e12, 8.0e12, 7.9e12 (from vibrations of 10.4, 10.4 and 14.0 THz at the site, and 13.1 and 14.7 THz across the saddle)", "RPBE": "7.0e6, 1.1e8, 2.8e9, 1.6e10", "r²SCAN+rVV10": "5.5e7, 5.9e8, 9.0e9, 4.1e10"}}, "routes_in_RPBE": {"barrier for hopping, in the easiest direction": "Routes of this height span the whole plane. On the corrected potential one of them has 2 moves, of 1.5 and 1.5 Å, and advances by (1.3, -2.2) Å."}, "sites_and_saddles_in_RPBE": {"lowest site": {"place": "an hcp hollow (above an atom of the second layer)", "nearest_neighbours_A": "3 Co at 1.88", "height_over_the_clean_slab's_outermost_atom_A": 1.2, "most_displaced_atom_of_the_slab": "Co, by 0.09 Å", "adatom's_Bader_charge_e": -0.96, "adatom's_Hirshfeld_moment_muB_along_the_top_layer's": 0.18, "change_in_the_work_function_eV": 0.16, "atoms_around_the_adatom_A": "O 0.00 0.00 0.00; Co 0.00 1.50 -1.12; Co 1.30 -0.75 -1.12; Co -1.30 -0.75 -1.12; Co 0.00 0.00 -3.16; Co 2.56 1.48 -1.21; Co 0.00 -2.95 -1.21; Co -2.56 1.48 -1.21; Co 1.25 2.17 -3.16; Co 2.51 0.00 -3.16; Co 1.25 -2.17 -3.16; Co -1.26 -2.17 -3.16; Co -1.25 2.17 -3.16; Co -2.51 0.00 -3.16; Co 3.78 -0.73 -1.21; Co 2.52 -2.91 -1.21; Co 1.26 3.64 -1.21; Co -2.52 -2.91 -1.21; Co -3.78 -0.73 -1.21; Co -1.26 3.64 -1.21"}, "saddle of the hop": {"energy_over_the_lowest_site_eV": 0.359, "place": "a bridge", "nearest_neighbours_A": "2 Co at 1.81", "height_over_the_clean_slab's_outermost_atom_A": 1.27, "most_displaced_atom_of_the_slab": "Co, by 0.13 Å", "adatom's_Bader_charge_e": -0.94, "adatom's_Hirshfeld_moment_muB_along_the_top_layer's": 0.25, "change_in_the_work_function_eV": 0.17, "adatom's_rough_share_of_the_motion_along_the_path": 0.92, "atoms_around_the_adatom_A": "O 0.00 0.00 0.00; Co 0.67 1.19 -1.19; Co -0.69 -1.18 -1.19; Co -1.89 1.09 -1.22; Co 1.88 -1.09 -1.22; Co 0.62 -0.36 -3.21; Co 0.62 -3.30 -1.29; Co 3.17 1.11 -1.29; Co -3.18 -1.10 -1.29; Co -0.63 3.31 -1.29; Co -1.88 -0.37 -3.22; Co -0.62 1.81 -3.22; Co 1.89 3.29 -1.29; Co -1.91 -3.28 -1.29; Co -0.63 -2.55 -3.24; Co 1.89 1.82 -3.24"}, "other site 1": {"energy_over_the_lowest_site_eV": 0.11, "place": "an fcc hollow (above no atom of the second layer)", "nearest_neighbours_A": "3 Co at 1.88", "height_over_the_clean_slab's_outermost_atom_A": 1.26, "most_displaced_atom_of_the_slab": "Co, by 0.12 Å", "adatom's_Bader_charge_e": -0.97, "adatom's_Hirshfeld_moment_muB_along_the_top_layer's": 0.2, "change_in_the_work_function_eV": 0.15, "atoms_around_the_adatom_A": "O 0.00 0.00 0.00; Co 0.00 -1.49 -1.14; Co -1.29 0.75 -1.14; Co 1.29 0.75 -1.14; Co -2.55 -1.47 -1.28; Co 2.56 -1.47 -1.28; Co 0.00 2.95 -1.28; Co -1.25 -0.72 -3.19; Co 1.25 -0.72 -3.19; Co 0.00 1.45 -3.19; Co -3.77 0.73 -1.27; Co -1.26 -3.63 -1.27; Co -2.52 2.91 -1.27; Co 1.26 -3.63 -1.27; Co 2.52 2.91 -1.27; Co 3.78 0.73 -1.27"}}, "clean_surface": {"work_function_eV": {"RPBE": 4.75, "r²SCAN+rVV10": 5.11}, "top_layer's_d_band_centre_from_the_Fermi_level_eV": {"RPBE": {"Co": -1.36}}, "largest_Hirshfeld_moment_of_an_atom_muB": {"RPBE": 1.77, "r²SCAN+rVV10": 1.87}}, "free_atom": {"moment_muB": {"RPBE": 2.0, "r²SCAN+rVV10": 2.0}}, "run_times": ["r²SCAN+rVV10 relaxation of a bulk metal in the DFT code (2 atoms): 14 s on 8 vCPUs (AMD EPYC).", "r²SCAN+rVV10 relaxation of a clean slab (64 atoms): 1,000 s on 16 vCPUs (AMD EPYC).", "RPBE relaxation of a bulk metal in the DFT code (2 atoms): 13 s on 8 vCPUs (AMD EPYC).", "RPBE relaxation of a clean slab, 2 runs (64 atoms): 28 to 134 s each on 16 vCPUs (AMD EPYC).", "search for sites and paths on the learned potential PET-MAD-S v1.6.0 (65 atoms): 116 s on 8 vCPUs (AMD EPYC).", "RPBE single points that steer the search in the DFT code, 2 runs (65 atoms): 96 to 117 s each on 16 vCPUs (AMD EPYC, Intel Xeon).", "search for sites and paths on the learned potential PET-MAD-S v1.6.0, corrected to the DFT points so far, 2 runs (65 atoms): 115 to 131 s each on 8 vCPUs (Intel Xeon).", "RPBE points that settle a minimum, and its search for lower states, in the DFT code, 2 runs (65 atoms): 336 to 369 s each on 16 vCPUs (Intel Xeon, Intel Xeon 6975P-C).", "RPBE points that settle a saddle, and its search for lower states, in the DFT code (65 atoms): 361 s on 16 vCPUs (Intel Xeon).", "RPBE single point of a clean slab, with the search for lower states, in the DFT code (64 atoms): 461 s on 16 vCPUs (AMD EPYC 9755).", "RPBE states of a free atom in the DFT code (1 atoms): 16 s on 8 vCPUs (AMD EPYC).", "RPBE single points for the adatom's vibrations in the DFT code, 2 runs (65 atoms): 321 to 363 s each on 16 vCPUs (Intel Xeon).", "r²SCAN+rVV10 single point of a clean slab, with the search for lower states, in the DFT code (64 atoms): 646 s on 16 vCPUs (Intel Xeon).", "r²SCAN+rVV10 states of a free atom in the DFT code (1 atoms): 51 s on 8 vCPUs (AMD EPYC).", "r²SCAN+rVV10 points that settle a minimum, and its search for lower states, in the DFT code, 2 runs (65 atoms): 431 to 731 s each on 16 vCPUs (AMD EPYC).", "r²SCAN+rVV10 points that settle a saddle, and its search for lower states, in the DFT code (65 atoms): 1,298 s on 16 vCPUs (AMD EPYC 9755)."]}